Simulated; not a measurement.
{"material": "amorphous Ge₄₄Sb₁₉Se₃₇", "family": "infrared chalcogenide glasses", "design": {"base": "Ge", "second": "Sb", "second_percent": 19, "third": "Se", "third_percent": 37, "fourth": null, "fourth_percent": 0}, "nominal_atomic_percent": {"Ge": 44.0, "Sb": 19.0, "Se": 37.0}, "method": "One cell of this glass, which learned potentials quenched from the melt and DFT then relaxed. One cell's values scatter about the glass's. The melts were cooled under a load, which was chosen to bring six trial glasses near their measured densities. So fast a quench leaves more disorder than a real glass has, and the composition may really crystallise or unmix. VASP then calculated the cells in r²SCAN+rVV10 at one k-point, without spin. A cell counts as relaxed if no force is over 0.15 eV/Å. A learned potential proposes how the ions follow a strain or a field, and directions in which it slides are pinned. That can leave one cell's modulus a fifth too high. The moduli are Voigt's averages, an upper bound. Neighbours are counted within 0.4 Å of the sum of their covalent radii but not across four-membered rings, and their means are over the atoms. The mean bond length averages each kind of bond's median. The formation energy is from the elements' crystals and molecules, whose runs had their own cutoff and k-meshes, with no correction. The electrons' responses are plain r²SCAN's. The spectrum is of independent electrons on a finer mesh, with the empty bands raised by HSE06's shift. Tauc's line is fitted where α is 100,000 to 400,000 per cm. The index is at 1550 nm, from that spectrum alone. The index leaves out the defects' absorption, below the Tauc gap or under 0.25 eV in r²SCAN. A nearly gapless cell's index can be a fifth from the others'.", "check_against_measurements": {"summary": "Against measurements on chalcogenide films and glasses, this method's mean error, and its root-mean-square error in a change, were: density 3% low and 4% (32 cases, and 1 with no value); Young's modulus 14% low and 20% (32 cases); index 7% high and 11% (18 cases); dielectric constant κ 4% high and 24% (8 cases, and 2 with no value); Tauc gap 22% low and 29% (27 cases). Over amorphous materials of all sorts, they were 1% high and 2% for 50 bond lengths, and 1% high and 13% for 53 coordination numbers. Between like materials the Tauc gap did no better than predicting no change. There were too few cases to judge dielectric constant κ. No formation energy or thermal conductivity was compared.", "properties": {"density": {"bar": "met", "least_change_taken_as_resolved": "10%"}, "Young's modulus": {"bar": "missed, with an error in a change of 20%, against a bar of 13% and 44% for predicting no change", "least_change_taken_as_resolved": "22%"}, "refractive index": {"bar": "missed, with an error in a change of 11%, against a bar of 3.5% and 22% for predicting no change", "least_change_taken_as_resolved": "13%"}, "mean bond length": {"bar": "missed, with an error in a change of 2.7% among films, against a bar of 2% and 22% for predicting no change", "least_change_taken_as_resolved": "4%"}, "mean coordination number": {"bar": "missed, with an error in a change of 13% (15% among films), against a bar of 10% and 69% for predicting no change", "least_change_taken_as_resolved": "17%"}}, "failed": {"Tauc gap, between like materials": "an error in a change of 29%, against a bar of 9% and 24% for predicting no change"}}, "atoms_in_the_cell": {"Ge": 43, "Sb": 18, "Se": 36}, "density_g_per_cm3": 5.054, "mean_coordination": 3.113, "mean_bond_length_angstrom": 2.549, "formation_energy_ev_per_atom": -0.027, "failures": ["It gave no elastic constants. The learned potential, which proposes the ions' moves, kept sliding into other minima."], "structure_from_the_learned_potential": {"cubic_cell_side_angstrom": 13.902, "positions_angstrom": {"Ge": [[1.123, 0.081, 9.289], [12.726, 0.793, 2.379], [7.502, 0.624, 5.643], [11.302, 1.168, 10.26], [5.298, 0.787, 6.645], [8.582, 11.145, 0.781], [13.107, 12.604, 13.061], [0.321, 8.75, 7.63], [1.679, 3.42, 4.344], [6.548, 9.753, 1.139], [3.37, 13.522, 5.693], [4.036, 3.13, 1.536], [9.83, 5.432, 9.679], [10.544, 9.308, 9.533], [0.063, 9.039, 1.169], [1.196, 1.503, 2.851], [6.276, 5.888, 9.615], [12.695, 10.381, 8.625], [3.455, 8.402, 10.399], [2.521, 5.794, 8.227], [7.167, 6.987, 11.719], [9.398, 11.323, 6.927], [5.727, 8.165, 2.995], [11.788, 11.605, 6.667], [12.912, 7.246, 2.587], [13.892, 11.95, 10.102], [10.104, 4.99, 13.633], [5.781, 11.757, 11.949], [13.603, 4.318, 9.646], [3.407, 4.855, 3.203], [8.839, 5.532, 3.405], [5.398, 4.268, 4.593], [12.286, 10.768, 0.565], [10.345, 7.354, 2.586], [5.355, 3.505, 9.568], [9.367, 12.512, 2.741], [10.244, 9.779, 13.433], [3.371, 0.567, 10.394], [5.351, 0.068, 8.995], [8.198, 12.274, 4.935], [13.769, 6.434, 4.861], [2.522, 8.994, 6.325], [6.266, 0.928, 13.419]], "Sb": [[6.864, 6.496, 4.961], [2.244, 10.202, 2.255], [0.926, 0.165, 6.628], [5.693, 3.92, 13.456], [0.965, 5.651, 13.243], [1.755, 2.933, 6.947], [12.201, 9.828, 4.627], [6.167, 10.56, 4.467], [7.14, 2.341, 3.632], [11.669, 0.241, 5.89], [4.604, 3.268, 6.98], [10.878, 2.723, 2.501], [5.844, 11.351, 9.29], [11.963, 12.144, 2.823], [12.965, 1.329, 13.62], [9.098, 7.52, 0.272], [5.286, 0.873, 2.085], [9.426, 1.15, 7.484]], "Se": [[11.766, 12.616, 11.039], [8.037, 4.49, 1.262], [9.244, 10.289, 11.302], [9.808, 3.728, 4.721], [13.79, 1.81, 10.421], [8.801, 12.817, 8.7], [12.837, 4.696, 11.959], [10.603, 1.626, 12.582], [2.709, 13.544, 3.338], [11.303, 3.859, 8.742], [4.7, 7.289, 8.341], [1.154, 7.463, 9.543], [4.141, 13.521, 12.619], [1.192, 11.633, 12.14], [3.371, 2.941, 10.857], [11.266, 7.208, 10.358], [9.581, 9.255, 3.818], [9.123, 0.853, 1.867], [13.508, 5.192, 1.506], [5.371, 11.603, 2.282], [6.869, 1.658, 9.977], [12.439, 7.408, 6.587], [8.923, 9.134, 7.759], [8.096, 5.61, 8.027], [3.275, 10.732, 9.505], [1.995, 2.185, 0.66], [3.384, 7.855, 2.454], [8.519, 4.701, 11.634], [5.215, 9.697, 13.021], [0.543, 8.196, 12.9], [13.265, 4.105, 4.761], [4.394, 11.389, 6.162], [5.088, 6.344, 12.942], [7.757, 12.801, 12.988], [2.162, 6.533, 5.761], [1.177, 10.306, 4.665]]}}, "structure_relaxed_by_dft": {"cubic_cell_side_angstrom": 13.891, "positions_angstrom": {"Ge": [[1.016, 0.044, 9.154], [12.769, 0.713, 2.449], [7.523, 0.45, 5.546], [11.202, 1.19, 10.198], [5.393, 0.848, 6.638], [8.442, 11.173, 0.734], [13.044, 12.607, 13.065], [0.347, 8.771, 7.6], [1.751, 3.455, 4.276], [6.422, 9.85, 1.262], [3.383, 13.706, 5.718], [4.029, 3.204, 1.43], [9.868, 5.375, 9.723], [10.536, 9.231, 9.561], [0.102, 9.07, 1.108], [1.263, 1.523, 2.825], [6.42, 5.999, 9.636], [12.647, 10.327, 8.624], [3.415, 8.339, 10.474], [2.668, 5.859, 8.122], [7.271, 6.945, 11.822], [9.4, 11.35, 6.928], [5.842, 8.131, 3.022], [11.806, 11.683, 6.705], [13.005, 7.284, 2.564], [13.829, 11.916, 10.051], [10.26, 4.853, 13.651], [5.749, 11.757, 11.939], [13.584, 4.272, 9.524], [3.478, 4.93, 3.19], [9.075, 5.408, 3.506], [5.443, 4.149, 4.573], [12.236, 10.751, 0.58], [10.472, 7.314, 2.719], [5.32, 3.575, 9.77], [9.273, 12.458, 2.733], [10.148, 9.748, 13.511], [3.233, 0.55, 10.192], [5.263, 0.014, 8.938], [8.068, 12.011, 4.907], [13.833, 6.463, 4.846], [2.528, 9.208, 6.267], [5.899, 1.166, 12.852]], "Sb": [[6.923, 6.341, 4.807], [2.359, 10.22, 2.077], [0.868, 0.411, 6.513], [5.742, 3.86, 13.415], [0.885, 5.664, 13.136], [1.87, 3.08, 6.896], [12.189, 9.884, 4.669], [6.101, 10.179, 4.908], [7.125, 2.243, 3.597], [11.723, 0.429, 6.268], [4.767, 3.342, 7.066], [10.901, 2.639, 2.559], [5.736, 11.29, 9.242], [11.89, 12.091, 2.844], [12.907, 1.344, 13.642], [9.214, 7.365, 0.365], [5.267, 0.904, 1.874], [9.158, 1.173, 7.509]], "Se": [[11.728, 12.652, 11.006], [8.248, 4.472, 1.433], [9.284, 10.265, 11.316], [9.907, 3.524, 4.845], [13.705, 1.763, 10.341], [8.694, 12.788, 8.723], [12.786, 4.601, 11.865], [10.557, 1.562, 12.617], [3.001, 13.713, 3.252], [11.281, 3.824, 8.644], [4.831, 7.39, 8.375], [1.185, 7.408, 9.47], [3.935, 13.548, 12.416], [1.125, 11.625, 12.09], [3.1, 2.924, 10.548], [11.308, 7.154, 10.419], [9.649, 9.245, 3.885], [9.144, 0.796, 1.789], [13.512, 5.195, 1.467], [5.287, 11.463, 2.76], [6.698, 1.547, 10.214], [12.499, 7.347, 6.629], [8.928, 9.141, 7.769], [8.21, 5.643, 8.022], [3.201, 10.671, 9.657], [1.939, 2.227, 0.611], [3.461, 7.81, 2.49], [8.548, 4.634, 11.677], [5.073, 9.815, 13.132], [0.364, 8.195, 12.789], [13.323, 4.122, 4.724], [4.145, 11.567, 6.393], [5.089, 6.288, 12.773], [7.69, 12.816, 12.933], [2.245, 6.674, 5.702], [1.265, 10.451, 4.493]]}}, "run_times": ["melt and quench on a learned NEP in LAMMPS, and an anneal on PET-MAD-S 1.6, 6 runs (97 to 103 atoms): 822 to 1,546 s each on 4 vCPUs (AMD EPYC, Intel Xeon).", "r²SCAN+rVV10 relaxation in VASP, 6 runs (97 to 103 atoms): 530 to 1,042 s each on 16 vCPUs (AMD EPYC, Intel Xeon).", "r²SCAN response to a field in VASP, with no result, 3 runs: 70 to 5,368 s each on 16 vCPUs (AMD EPYC, Intel Xeon).", "r²SCAN+rVV10 elastic constants in VASP, 5 runs (97 to 103 atoms): 840 to 1,307 s each on 16 vCPUs (AMD EPYC, Intel Xeon).", "HSE06 levels in VASP, 4 runs (97 to 103 atoms): 206 to 257 s each on 16 vCPUs (AMD EPYC).", "r²SCAN optical spectrum in VASP, 4 runs (97 to 103 atoms): 292 to 614 s each on 16 vCPUs (AMD EPYC, Intel Xeon).", "r²SCAN response to a field in VASP (103 atoms): 1,457 s on 16 vCPUs (Intel Xeon).", "r²SCAN+rVV10 force constants in VASP (103 atoms): 703 s on 16 vCPUs (AMD EPYC).", "r²SCAN+rVV10 elastic constants in VASP, with no result: 267 s on 16 vCPUs (AMD EPYC)."]}